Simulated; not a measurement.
{"formula": "BaSiF6", "space_group": "R-3m", "property": "orbital make-up of the electronic states", "method": {"name": "r²SCAN, with Löwdin's projections of the states", "program": "our DFT code", "known_error": "In our tests on 61 crystals, our DFT code and VASP agreed within 0.05 eV on a centre and 1 point on a share nine times in ten, but another choice of orbitals often changes a share by 10 to 60% of itself, and typically moves a centre by 0.1 eV, or by 0.3 for an early metal's d and 0.7 for a metal's p."}, "notes": ["Our DFT code projects the states on free atoms' orbitals, made orthogonal by Löwdin's method, and our own script averages over energy, so counts and shares are approximate.", "A shell's centre is the mean energy of the middle 80% of its filled states, over all its element's atoms, and its marks are the means around their 10% and 90% points. Its count includes its share of the bonds, so a formally empty shell has one too.", "What a shell has below the lowest energy that is counted, as in the 2s bands of N, O and F, is left out, so its count can be short.", "Energies are from the valence-band top, and states are counted down to −12 eV, or −17 for Ba 5p. A shell may have gaps between its marks, so its centre is a mean and needn't be a level. Weight in a distant band can pull a mark far out, and the centre too.", "The shares of the highest filled and the lowest empty state are means over any states that are degenerate with them. Those within 0.3 eV can differ, since a flatter band nearby can outweigh that state.", "The empty d shell of Ba is projected on for the shares, and not for the counts.", "The d shell of Ba is wide enough to take in part of the neighbours' states, so its weight in the filled states can be too high.", "These states are calculated without spin–orbit coupling, which would split Ba 5p.", "The remaining notes are on the crystal's structure and ground state.", "A crystal with this formula and space group has been made, but this one began from another, predicted structure, and needn't have the same arrangement of atoms.", "The gap of a halide in r²SCAN is typically 25 to 35% too narrow, by our tests."], "caution": "Some of these results are doubtful; see the notes after them.", "values": {"filled_shells": {"Ba 5p": {"electrons_per_atom": 6.0, "centre_eV": -8.92, "lower_mark_eV": -9.0, "upper_mark_eV": -8.3}, "Si 3p": {"electrons_per_atom": 0.6, "centre_eV": -4.08, "lower_mark_eV": -4.4, "upper_mark_eV": -3.2}, "F 2p": {"electrons_per_atom": 5.7, "centre_eV": -2.0, "lower_mark_eV": -4.5, "upper_mark_eV": -0.4}}, "shares_within_0.3_eV_of_the_valence_band_top_percent": {"F 2p": 99}, "shares_within_0.3_eV_of_the_conduction_band_bottom_percent": {"Ba 5d": 36, "F 2p": 4, "the rest": 60}, "shares_of_the_highest_filled_state_percent": {"F 2p": 99, "the rest": 1}, "shares_of_the_lowest_empty_state_percent": {"Ba 5d": 22, "F 2p": 2, "the rest": 76}}, "structure": {"cell": {"a": 5.127, "c": 14.039}, "sites": [["Ba", "3a", 0, 0, 0], ["Si", "3b", 0, 0, 0.5], ["F", "18h", 0.1548, 0.8452, 0.4301]], "relaxed_in": "r²SCAN", "starting_structure": "a calculated one from the Alexandria database"}, "ground_state": {"method": "r²SCAN", "program": "our DFT code", "energy_above_hull_meV_per_atom": 40, "magnetic_order": "none"}, "notes_on_the_results": {"notes": ["The highest energy at which Ba 5p holds most of the states is −8.80 eV, and the next band begins 2.25 eV above that.", "The rest of the states lies in shells that aren't named, such as most elements' outer s, or in no orbital, as between the atoms. At the conduction-band bottom it is so large that the named shells are a poor description. Most metals' empty p shells aren't projected on, so their neighbours' counts and shares take in part of that weight.", "The remaining notes are on the crystal's structure and ground state.", "The crystal lies 40 meV per atom above another structure of this formula, a measured one (COD 1530106) in space group R-3m too but with its atoms arranged differently."]}, "run_times": {"this_property": ["Our DFT code, r²SCAN single point with density of states, 2 runs (8 atoms, 6×6×6 k-mesh, 13×13×13 k-mesh for the density of states): 7 to 8 s each on 16 vCPUs (AMD EPYC).", "Of these, the runs added for the analysis of the shells (methods run: r²SCAN) used 2.1 vCPU-minutes.", "Of these, the runs added for the analysis of the band edges (methods run: r²SCAN) used 1.9 vCPU-minutes.", "A calculation may also rest on runs that weren't added for it."]}}